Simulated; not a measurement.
{"material": "amorphous SiO₂/largely crystalline HfO₂ with an oxide layer of 50% Be and 50% V, at 10.9×10¹⁴ cations/cm²", "family": "thinner and thicker dipole layers between amorphous silica and largely crystalline hafnia", "design": {"dopant": "V", "codopant": "Be", "share": 50, "cations": 12}, "added_cations_1e14_per_cm2": {"Be": 5.44, "V": 5.44}, "method": "Learned potentials made this structure. NEP89 quenched the two films, and PET-MAD relaxed them, and then, with every mass set to 25 u, melted the middle of the stack at 5000 K, held it at 3200 K for 4.5 ps, cooled it to 1400 K in 9 ps and then to 100 K, and relaxed it. r²SCAN at 500 eV (PAW, Γ point, dipole correction) then relaxed it for up to 12 steps, towards 0.12 eV/Å. Atoms tagged 0 stayed where the potentials put them, and those tagged 2 moved as one body. The undoped stacks' and crystalline oxides' values were calculated beforehand in the DFT code, with the same PAW files. A threshold shift is the vacuum step of a blank, which is the same stack with a layer of HfO₂, less this stack's. The blank's layer has as many cations as this one. What HSE06 adds to the blank is taken from a blank with eight. No cell was tested for whether bonds still join the silica to the hafnia.", "check_against_measurements": "At this dose the method failed its check. With La, Al and Y, mean shifts from the blank were 0.37 V off, where predicting no shift gives 0.29, though the three came out in the measured order. From the stack with no layer, which wasn't the check's zero, they were 0.20 V off. The measured values were interpolated or scaled from other doses, and the other elements and quantities are unchecked at this one. No measured shift was compared for Be. No measured shift was compared for V.", "limits": "There is no silicon channel, gate metal or fixed charge, and the layer was put at the interface by hand. The potentials have no explicit long-range electrostatics. PET-MAD's energies favour large dipoles more than r²SCAN's do, so it probably exaggerates differences between layers. The slab's free faces can set its gap. The melt's height is fixed by an assumed volume for each oxide, which the added thickness mostly repeats.", "note": "This is one small glass. Its step scatters from glass to glass by 0.6 to 1.2 V, depending on the layer, so only the mean of many is a prediction. A state's shares are as the DFT code divides it among the atoms, and another division would give other shares.", "zero_of_the_shifts": "The blank only adds HfO₂ to HfO₂, which should shift nothing, yet its vacuum step lies 0.41 ± 0.05 V from that of the stack with no layer, for an unknown cause. So the zero of these shifts is unsure by about that much, and those from the blank were mostly more negative than the measured ones. This layer's mean shift is negative from the blank and positive from the stack with no layer, so the calculation doesn't show which way it moves a threshold.", "threshold_shift_of_all_cells_V": {"mean": -0.042, "standard_error": 0.078, "cells": 124, "mean_from_the_stack_with_no_layer": 0.357}, "r2SCAN": {"vacuum_step_hafnia_less_silica_eV": -2.246, "slab_gap_eV": 2.474, "highest_filled_state_shares": {"Si": 0.03, "O": 0.94, "Hf": 0.01, "V": 0.0, "Be": 0.02}, "lowest_empty_state_shares": {"Si": 0.0, "O": 0.27, "Hf": 0.05, "V": 0.68, "Be": 0.0}, "threshold_shift_V": 0.275, "largest_force_left_eV_per_angstrom": 0.299, "dopants": {"Be": {"effective_coordination_number": 3.05, "oxygen_bond_angstrom": 1.565, "share_of_its_oxygens_on_Si": 0.69, "share_of_its_oxygens_on_Hf": 0.25}, "V": {"effective_coordination_number": 3.77, "oxygen_bond_angstrom": 1.699, "share_of_its_oxygens_on_Si": 0.09, "share_of_its_oxygens_on_Hf": 0.7}}, "Si_O_Si_bridges": 42, "oxygens_on_one_Si": 12, "O_O_bonds": 0}, "structure_from_the_learned_potentials": {"cell_angstrom": [10.5, 10.5, 30.0], "elements": "Si O Si O O Si Si O Si O O O O Si O Si O O O O Si O Si O O Si Si Si O O O O Si O O Si O O O Si O O O Si O Si O O O O O O O Si Si O O O O O O O Si Si Si O Si O O Si O O O Hf O O O Hf Hf O Hf O O O O O O O O O O Hf O O O Hf O O O Hf O O O O O Hf O O O Hf O Hf O Hf Hf O Hf O O O O O Hf Hf O Hf Hf O O O Hf O Hf Hf O O Hf O O O Hf O Hf Hf V Be O O V O O O O O V V O Be O Be V O O O Be O Be V O Be O O O O O O O", "tags": "000011000110111111111010000111101010110101001101010011001110000000001100122111212212122122211111112122112221221221221211122211112212211221222111111111111111111111111111111111111", "positions_angstrom": [[4.75, 7.036, 8.623], [2.42, 5.132, 5.878], [0.911, 1.338, 6.142], [9.968, 1.146, 5.373], [8.164, 0.829, 11.978], [7.374, 5.703, 9.316], [4.015, 5.354, 6.255], [6.361, 6.863, 8.834], [9.177, 10.267, 5.806], [10.175, 8.089, 9.698], [3.948, 9.738, 11.195], [8.077, 5.046, 7.976], [9.839, 4.498, 12.569], [3.513, 0.784, 10.594], [6.451, 4.679, 10.169], [9.249, 7.624, 10.931], [4.685, 4.83, 12.255], [8.283, 8.953, 11.012], [4.477, 0.952, 9.327], [2.917, 4.508, 10.297], [1.673, 4.708, 9.37], [4.184, 5.686, 7.864], [3.082, 8.388, 10.636], [8.884, 2.545, 8.088], [4.571, 6.675, 5.467], [6.017, 2.934, 6.23], [1.333, 4.062, 6.471], [7.474, 2.0, 11.095], [10.101, 7.641, 12.326], [3.94, 5.008, 17.613], [2.192, 8.744, 9.32], [9.097, 10.41, 7.446], [10.074, 3.514, 11.315], [2.568, 8.235, 5.486], [2.005, 0.826, 10.183], [8.727, 3.839, 7.115], [0.135, 10.133, 11.772], [7.017, 1.233, 9.738], [7.56, 3.459, 6.026], [8.592, 4.97, 13.456], [10.188, 4.301, 6.478], [1.943, 1.151, 13.716], [1.618, 2.688, 5.636], [0.97, 7.788, 8.839], [1.386, 6.251, 8.972], [9.125, 10.307, 11.193], [4.386, 8.223, 7.563], [3.974, 2.773, 14.29], [6.209, 0.022, 7.482], [9.743, 0.689, 9.879], [0.701, 8.116, 7.304], [10.209, 9.089, 5.286], [0.298, 4.197, 10.082], [3.552, 1.448, 13.425], [6.171, 10.5, 5.852], [0.667, 1.459, 7.742], [8.615, 3.091, 10.773], [6.31, 2.754, 11.885], [4.17, 7.314, 10.099], [5.818, 1.536, 5.391], [7.659, 10.104, 5.276], [1.819, 3.884, 7.993], [4.148, 8.184, 5.94], [5.887, 1.155, 8.592], [1.2, 8.951, 6.0], [4.926, 4.071, 5.838], [9.696, 1.158, 8.332], [5.078, 9.391, 5.351], [0.376, 2.202, 11.857], [6.099, 4.373, 11.733], [1.77, 10.483, 6.012], [5.759, 2.565, 7.801], [6.779, 6.057, 15.717], [4.18, 2.397, 24.299], [0.18, 9.4, 22.711], [9.452, 0.403, 20.557], [4.798, 8.652, 18.731], [0.57, 9.403, 20.46], [6.846, 7.647, 23.196], [9.905, 1.2, 14.26], [4.183, 5.896, 24.298], [3.037, 0.648, 24.721], [6.716, 0.658, 21.03], [5.479, 7.645, 24.669], [1.824, 9.576, 18.974], [0.182, 5.899, 22.711], [5.43, 9.399, 22.713], [7.06, 9.925, 18.275], [0.227, 4.147, 24.666], [7.956, 2.397, 22.908], [7.958, 5.897, 22.906], [0.103, 2.137, 20.655], [6.635, 8.267, 20.903], [5.454, 8.55, 16.094], [2.962, 2.542, 17.978], [0.333, 5.888, 20.445], [2.275, 4.517, 12.941], [8.95, 1.172, 16.971], [8.286, 4.147, 24.719], [7.496, 4.512, 19.35], [5.428, 2.398, 22.712], [3.038, 7.648, 24.72], [9.049, 2.882, 19.371], [3.898, 7.427, 20.936], [0.177, 2.396, 22.708], [9.432, 2.396, 24.296], [3.036, 4.148, 24.724], [4.282, 0.075, 13.754], [5.478, 4.146, 24.668], [9.434, 9.396, 24.299], [1.44, 0.74, 21.13], [9.431, 5.896, 24.296], [0.23, 0.648, 24.668], [5.404, 7.151, 14.712], [1.595, 4.147, 23.195], [2.708, 9.398, 22.909], [10.24, 7.802, 14.561], [5.43, 5.896, 22.711], [1.233, 7.608, 21.125], [6.096, 5.901, 19.261], [8.966, 5.553, 20.04], [8.288, 0.649, 24.723], [4.182, 9.397, 24.298], [6.845, 0.647, 23.198], [4.135, 0.576, 20.328], [4.757, 9.148, 20.711], [0.916, 5.43, 16.838], [6.515, 4.022, 21.093], [2.705, 2.398, 22.91], [2.709, 5.896, 22.909], [4.86, 5.74, 20.708], [5.478, 0.649, 24.67], [1.595, 0.646, 23.194], [7.937, 9.604, 20.046], [3.885, 4.008, 20.267], [7.957, 9.398, 22.915], [1.597, 7.647, 23.195], [8.422, 3.972, 14.762], [8.288, 7.644, 24.722], [0.229, 7.648, 24.667], [6.844, 4.147, 23.195], [1.227, 5.829, 18.705], [2.453, 0.522, 17.817], [5.351, 2.072, 20.627], [4.087, 3.673, 18.481], [0.729, 0.901, 10.916], [5.712, 2.911, 18.794], [7.295, 0.651, 14.863], [5.519, 9.526, 17.503], [9.09, 9.181, 15.384], [3.77, 1.79, 11.839], [9.418, 5.981, 16.789], [10.412, 3.553, 16.912], [2.018, 4.224, 15.579], [8.794, 0.41, 15.299], [9.787, 2.351, 17.843], [7.666, 4.074, 17.356], [0.521, 1.604, 13.297], [0.662, 1.637, 18.641], [3.288, 4.651, 11.71], [8.122, 5.107, 16.09], [3.98, 5.83, 14.769], [0.979, 4.036, 21.001], [9.471, 8.42, 19.786], [0.91, 8.768, 12.358], [2.147, 7.989, 11.828], [1.623, 10.357, 14.654], [3.148, 4.36, 14.351], [1.723, 0.084, 16.148], [4.599, 9.467, 12.78], [5.276, 8.166, 13.112], [1.089, 6.959, 15.675], [8.89, 6.344, 14.212], [7.185, 5.12, 12.695], [4.461, 0.32, 17.316], [1.073, 9.129, 13.909], [8.447, 6.323, 10.404]]}, "structure_after_r2SCAN": {"cell_angstrom": [10.5, 10.5, 30.0], "elements": "Si O Si O O Si Si O Si O O O O Si O Si O O O O Si O Si O O Si Si Si O O O O Si O O Si O O O Si O O O Si O Si O O O O O O O Si Si O O O O O O O Si Si Si O Si O O Si O O O Hf O O O Hf Hf O Hf O O O O O O O O O O Hf O O O Hf O O O Hf O O O O O Hf O O O Hf O Hf O Hf Hf O Hf O O O O O Hf Hf O Hf Hf O O O Hf O Hf Hf O O Hf O O O Hf O Hf Hf V Be O O V O O O O O V V O Be O Be V O O O Be O Be V O Be O O O O O O O", "tags": "000011000110111111111010000111101010110101001101010011001110000000001100122111212212122122211111112122112221221221221211122211112212211221222111111111111111111111111111111111111", "positions_angstrom": [[4.75, 7.036, 8.623], [2.42, 5.132, 5.878], [0.911, 1.338, 6.142], [9.968, 1.146, 5.373], [8.132, 0.789, 11.916], [7.348, 5.681, 9.3], [4.015, 5.354, 6.255], [6.361, 6.863, 8.834], [9.177, 10.267, 5.806], [10.172, 8.061, 9.712], [3.862, 9.68, 11.281], [8.077, 5.046, 7.976], [9.837, 4.32, 12.672], [3.508, 0.745, 10.69], [6.388, 4.695, 10.172], [9.208, 7.56, 10.905], [4.724, 4.914, 12.395], [8.256, 8.902, 10.985], [4.55, 0.947, 9.477], [2.996, 4.536, 10.321], [1.72, 4.697, 9.397], [4.184, 5.686, 7.864], [3.042, 8.341, 10.646], [8.884, 2.545, 8.088], [4.571, 6.675, 5.467], [6.017, 2.934, 6.23], [1.333, 4.062, 6.471], [7.473, 1.991, 11.056], [9.985, 7.491, 12.327], [3.287, 4.06, 17.398], [2.182, 8.748, 9.327], [9.097, 10.41, 7.446], [10.112, 3.421, 11.366], [2.568, 8.235, 5.486], [2.024, 0.803, 10.193], [8.727, 3.839, 7.115], [0.09, 10.057, 11.834], [7.075, 1.245, 9.677], [7.56, 3.459, 6.026], [8.562, 4.743, 13.541], [10.188, 4.301, 6.478], [1.736, 0.829, 13.802], [1.618, 2.688, 5.636], [0.97, 7.788, 8.839], [1.387, 6.238, 8.996], [9.103, 10.25, 11.165], [4.386, 8.223, 7.563], [3.516, 2.586, 14.52], [6.209, 0.022, 7.482], [9.78, 0.618, 9.867], [0.701, 8.116, 7.304], [10.209, 9.089, 5.286], [0.394, 4.138, 10.184], [3.328, 1.251, 13.572], [6.171, 10.5, 5.852], [0.667, 1.459, 7.742], [8.637, 3.072, 10.781], [6.264, 2.737, 11.817], [4.164, 7.312, 10.096], [5.818, 1.536, 5.391], [7.659, 10.104, 5.276], [1.819, 3.884, 7.993], [4.148, 8.184, 5.94], [5.887, 1.155, 8.592], [1.2, 8.951, 6.0], [4.926, 4.071, 5.838], [9.696, 1.158, 8.332], [5.078, 9.391, 5.351], [0.339, 2.055, 11.875], [6.1, 4.367, 11.736], [1.77, 10.483, 6.012], [5.759, 2.565, 7.801], [6.306, 5.348, 15.405], [3.258, 1.443, 24.313], [-0.743, 8.447, 22.724], [8.596, -0.526, 20.538], [4.084, 7.652, 18.681], [-0.267, 8.45, 20.451], [5.924, 6.693, 23.21], [9.702, 0.952, 14.211], [3.26, 4.942, 24.312], [2.114, -0.306, 24.735], [5.796, -0.316, 21.045], [4.556, 6.692, 24.682], [0.983, 8.651, 18.974], [-0.74, 4.945, 22.724], [4.508, 8.446, 22.726], [6.348, 8.986, 18.295], [-0.695, 3.193, 24.679], [7.034, 1.443, 22.921], [7.036, 4.943, 22.919], [-0.737, 1.198, 20.657], [5.774, 7.285, 20.932], [4.995, 7.658, 16.001], [2.343, 1.635, 17.922], [-0.518, 4.955, 20.466], [2.189, 4.246, 12.844], [8.393, 0.597, 16.793], [7.364, 3.193, 24.732], [6.683, 3.527, 19.289], [4.505, 1.444, 22.726], [2.116, 6.694, 24.734], [8.301, 1.973, 19.3], [3.076, 6.481, 20.899], [-0.746, 1.442, 22.722], [8.509, 1.442, 24.309], [2.113, 3.194, 24.737], [4.148, -0.071, 13.889], [4.555, 3.192, 24.682], [8.512, 8.442, 24.313], [0.576, -0.217, 21.151], [8.509, 4.942, 24.31], [-0.692, -0.306, 24.681], [4.989, 6.498, 14.341], [0.672, 3.193, 23.208], [1.786, 8.444, 22.922], [9.99, 7.659, 14.6], [4.508, 4.943, 22.725], [0.378, 6.677, 21.155], [5.281, 4.915, 19.207], [8.129, 4.574, 20.035], [7.366, -0.305, 24.737], [3.26, 8.444, 24.311], [5.922, -0.307, 23.211], [3.274, -0.358, 20.165], [3.931, 8.185, 20.646], [0.108, 5.053, 16.871], [5.664, 3.098, 21.094], [1.783, 1.444, 22.924], [1.787, 4.942, 22.922], [4.078, 4.8, 20.678], [4.556, -0.305, 24.684], [0.672, -0.307, 23.207], [7.119, 8.639, 20.093], [3.102, 3.108, 20.141], [7.034, 8.444, 22.928], [0.674, 6.693, 23.208], [8.236, 3.599, 14.7], [7.365, 6.69, 24.736], [-0.693, 6.695, 24.68], [5.922, 3.193, 23.208], [0.457, 5.041, 18.774], [1.813, -0.376, 17.948], [4.484, 1.138, 20.602], [3.443, 2.792, 18.36], [0.724, 0.81, 10.89], [5.037, 1.944, 18.809], [6.985, 0.626, 14.428], [4.856, 8.54, 17.462], [8.566, 8.953, 14.957], [3.653, 1.685, 12.017], [8.595, 5.333, 16.982], [9.822, 2.971, 17.092], [1.112, 4.051, 15.357], [8.39, 0.194, 14.997], [9.231, 1.631, 17.822], [6.865, 3.298, 17.243], [0.338, 1.222, 13.218], [0.018, 0.826, 18.701], [3.312, 4.575, 11.768], [7.496, 4.388, 16.102], [3.351, 5.54, 14.851], [0.128, 3.101, 21.031], [8.626, 7.441, 19.828], [0.823, 8.533, 12.389], [2.063, 7.843, 11.767], [1.36, 10.046, 14.719], [2.538, 4.086, 14.457], [1.109, -0.459, 16.214], [4.418, 9.333, 12.891], [4.92, 7.935, 13.118], [0.356, 6.819, 16.144], [8.884, 6.042, 14.381], [7.227, 5.048, 12.683], [3.779, -0.679, 17.286], [0.999, 8.782, 13.938], [8.432, 6.26, 10.372]]}, "run_times": ["melt and quench of 2 cells with the learned potential PET-MAD, 64 runs (177 atoms): 2,160 to 5,797 s each on 4 vCPUs (AMD EPYC, Intel Xeon).", "r²SCAN relaxation, 128 runs (177 atoms): 133 to 955 s each on 16 vCPUs (AMD EPYC, Intel Xeon).", "HSE06 single point, 4 runs (177 atoms): 702 to 1,275 s each on 16 vCPUs (AMD EPYC, Intel Xeon)."]}